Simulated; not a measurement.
{"formula": "LiB3O5", "space_group": "Pna2_1", "property": "relaxed structure and ground state", "method": {"name": "vdW-DF2", "program": "VASP 6.6.1", "in_general": "The crystal is relaxed with density functional theory in VASP, a plane-wave PAW code, using vdW-DF2, a nonlocal van der Waals functional, with spin. DFT starts from a learned potential's guess (PET-MAD or PET-OMat) where that lies near the starting structure, and from the starting structure too where the guess goes far. A few collinear magnetic orders are tried wherever a moment survives, and the relaxation keeps the starting symmetry unless such an order lowers it. All this is at 0 K, for perfectly ordered crystals, without zero-point energy, spin–orbit coupling or a Hubbard U. VASP gives the energies, forces and stresses, and our own optimiser moves the atoms and the cell, with the stress corrected for the finite cutoff."}, "values": {"volume_Å3_per_atom": 9.25, "density_g_per_cm3": 2.38, "formation_energy_eV_per_atom": -2.638, "band_gap_eV": 6.26, "least_direct_gap_eV": 6.26, "magnetic_order": "none"}, "structure": {"cell": {"a": 8.484, "b": 7.427, "c": 5.287}, "sites": [["Li", "4a", 0.0816, 0.068, 0], ["B", "4a", 0.0099, 0.666, 0.1327], ["B", "4a", 0.1589, 0.7487, 0.756], ["B", "4a", 0.1945, 0.4418, 0.9376], ["O", "4a", 0.0599, 0.7992, 0.9582], ["O", "4a", 0.0849, 0.5046, 0.1354], ["O", "4a", 0.1144, 0.293, 0.7901], ["O", "4a", 0.1614, 0.8723, 0.5615], ["O", "4a", 0.241, 0.59, 0.7566]], "relaxed_in": "vdW-DF2", "starting_structure": "a measured one from the Crystallography Open Database", "before_relaxation": {"space_group": "Pna2_1", "cell": {"a": 8.444, "b": 7.378, "c": 5.142}, "sites": [["Li", "4a", 0.0872, 0.0667, 0], ["B", "4a", 0.0097, 0.6643, 0.1448], ["B", "4a", 0.1571, 0.7485, 0.7651], ["B", "4a", 0.1943, 0.4432, 0.9481], ["O", "4a", 0.0581, 0.7978, 0.9694], ["O", "4a", 0.0865, 0.5044, 0.152], ["O", "4a", 0.1161, 0.2954, 0.8008], ["O", "4a", 0.1613, 0.8748, 0.5707], ["O", "4a", 0.2388, 0.5903, 0.7646]]}}, "measured": ["Measured at 293 K: a = 8.444 Å, b = 7.378 Å and c = 5.142 Å (Acta Crystallographica B, 1997; COD 2101954). The relaxed volume is 4.0% larger. In the measured cell, the relaxed fractional coordinates put every atom within 0.07 Å of its measured place."], "notes_on_the_results": {"notes": ["Relaxed LiB₃O₅: space group Pna2_1, 36 atoms in the primitive cell, 9.25 Å³ per atom, 2.38 g/cm³", "Neighbours: Li has 4 O (2 at 2.02, 1 at 2.03 and 1 at 2.13 Å) [LiO₄, with angles of 93 to 140°; 2 more O at 2.82 to 2.88 Å]. B1 and B2 have 3 O at 1.36 to 1.42 Å. B3 has 4 O (1 at 1.47, 1 at 1.48 and 2 at 1.51 Å). O1, O3, O4 and O5 have 2 B at 1.37 to 1.51 Å (119 to 125° apart) and 1 Li at 2.02 to 2.13 Å. O2 has 2 B at 1.36 and 1.47 Å (125° apart). The shortest Li–Li distance is 3.15 Å.", "Formation energy: −2.638 eV per atom, from bcc Li (space group Im-3m), α-rhombohedral B (space group R-3m) and O₂ molecules.", "Magnetism: no moments survive from a start with parallel spins.", "Band gap (vdW-DF2): 6.26 eV, direct, at Γ."]}, "run_times": {"this_calculation": ["The learned potential PET-MAD, first guess at the structure, which DFT may not use (36 atoms): 16 s on 4 vCPUs (Intel Xeon).", "VASP, vdW-DF2 single point, 2 runs (36 atoms): 1.9 min (60 k-points) and 2.1 min (16 k-points, spin-polarised, light settings) on 32 vCPUs.", "The learned potential PET-OMat, finite-difference Hessian to precondition DFT's relaxation (36 atoms): 11 s on 4 vCPUs (AMD EPYC).", "VASP, vdW-DF2 relaxation (36 atoms, 16 k-points, 5 steps): 5.7 min on 32 vCPUs (AMD EPYC).", "VASP, vdW-DF2 single point with band energies (36 atoms, 45 k-points, bands at 68 k-points): 3.5 min on 32 vCPUs (Intel Xeon).", "Together these used 7.1 vCPU-hours."]}}